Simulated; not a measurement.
{"formula": "Mg5ZnO6", "space_group": "C2/m", "property": "point defect", "of": {"defect": "Li on Zn's site"}, "method": {"name": "DD-RSH-CAM supercell at one k-point, with the atoms held where r²SCAN left them after a search in PBEsol, and corrected for its size", "program": "VASP 6.6.1, with our DFT code for the band gap and the permittivities, and pydefect 0.10.1 for the correction", "known_error": "Four deep acceptors' levels were 0.4 to 1.2 eV deeper than measured."}, "notes": ["Charges from +1 to −1 were calculated, in a supercell of 96 atoms whose images lie 10.3 Å apart. There, at one mean-value k-point, away from Γ, VASP relaxed eight defect structures with PBEsol, and then, with r²SCAN, the best at each charge that the defect held. A relaxation stops, often at its first step in the second functional, once it is predicted to gain under 4 meV more in the first or 8 meV in the second, and that gain is counted. One that runs out of steps may have up to 50 meV left. The size correction (after Kumagai and Oba) uses a static permittivity of 11.3 to 11.4 by axis.", "Only the nearest neighbours are listed, so longer bonds may be left out.", "In our tests on nine oxides of Zn, Cd or main-group metals, DD-RSH-CAM's gap was always wider than the measured one, by 0.7 eV on average. So this gap may be too wide, and levels may lie nearer one edge or both than is given.", "The remaining notes are on the crystal's structure and ground state.", "The gap in r²SCAN is typically 20 to 30% too narrow, by our tests."], "structure": {"cell": {"a": 5.164, "b": 8.94, "c": 5.163, "beta": 109.51}, "sites": [["Mg", "2a", 0, 0, 0], ["Mg", "4g", 0, 0.3346, 0], ["Mg", "4h", 0, 0.1669, 0.5], ["Zn", "2d", 0, 0.5, 0.5], ["O", "4i", 0.2467, 0, 0.7535], ["O", "8j", 0.2472, 0.1687, 0.2479]], "relaxed_in": "r²SCAN", "starting_structure": "a calculated one from the Alexandria database"}, "values": {"host_band_gap_eV": 7.44, "stable_charges": [0, -1], "further_charges_may_be_stable": true, "transition_levels": [{"charges": "0/-1", "above_valence_band_eV": 1.49, "below_conduction_band_eV": 5.95}]}, "ground_state": {"method": "r²SCAN", "program": "our DFT code", "energy_above_hull_meV_per_atom": 15, "magnetic_order": "none"}, "notes_on_the_results": {"notes": ["VASP then ran DD-RSH-CAM on three of the defect's structures and on the perfect cell, with the atoms held. Those are the states that were stable in r²SCAN or might become so, and the hybrid hasn't tested any other charge. The valence-band top is the perfect cell's highest level, moved by r²SCAN's step from its k-point to the true top, and the gap of 7.4 eV is DD-RSH-CAM's by our DFT code. DD-RSH-CAM's share of exact exchange falls from 100% at short range to 31% at long range, which is the inverse of the crystal's electronic permittivity, and is half way between at 0.3 Å.", "As the Fermi level rises through the gap, the defect's charge goes from 0 to −1. (0/−1) lies 1.49 eV above the valence-band top and 5.95 eV below the conduction-band bottom. No positive state was found to be stable in the gap (but no starting structure put a second hole into the first one's distortion).", "Counting from the valence-band top, the study from r²SCAN's energies, in HSE06's gap of 5.5 eV, has (0/−1) at 0.75 eV. That puts (0/−1) 4.75 eV below HSE06's conduction-band bottom. That study's energy at a charge of 0 isn't plain r²SCAN's, whose self-interaction tends to spread a carrier. The trapped hole's energy is taken from its orbital, as calculated in the same structure without that carrier.", "At a charge of −1, it has 6 O at 2.15 to 2.19 Å, where Zn had 6 O at 2.13 Å. At a charge of 0, with one unpaired electron and 79% of the atoms' spin on one O, it has 6 O at 2.00 to 2.29 Å, where Zn had 6 O at 2.13 Å.", "With self-interaction taken out, the study in r²SCAN traps a hole 0.75 eV from the valence-band top, at a charge of 0. Methods can differ by half an eV or more on such a carrier, even on one structure."]}, "run_times": {"this_property": ["Our DFT code, r²SCAN DFPT permittivity and Born charges with their ground state (12 atoms, 84 k-points, further k-points of its own for the field's response): 10 s on 16 vCPUs (AMD EPYC).", "Our DFT code, RPA@r²SCAN dielectric matrix at one q-point with its ground state (12 atoms, 5 k-points, 1,008 empty bands, 150 eV screening cutoff): 6 s on 16 vCPUs (AMD EPYC).", "Our DFT code, DD-RSH-CAM single point (12 atoms, 60 k-points): 23 s on 16 vCPUs (AMD EPYC).", "Our DFT code, DD-RSH-CAM's screened stand-in single point with band energies (12 atoms, 60 k-points, bands at 2 k-points): 42 s on 16 vCPUs (AMD EPYC).", "Our DFT code, r²SCAN single point (12 atoms, 84 k-points): 6 s on 4 vCPUs (AMD EPYC).", "Our DFT code, HSE06 single point with band energies (12 atoms, 60 k-points, bands at 2 k-points): 35 s on 16 vCPUs (AMD EPYC).", "Our DFT code, r²SCAN single point with band energies (12 atoms, 192 k-points, bands at 4 k-points): 11 s on 4 vCPUs (AMD EPYC).", "Our DFT code, r²SCAN DFPT Γ-point phonons, permittivity and Born charges with their ground state (12 atoms, 84 k-points, further k-points of its own for the field's response): 22 s on 16 vCPUs (AMD EPYC).", "pydefect, finite-size charge corrections, 13 runs: 2 s each on 4 vCPUs, summing to 26 s.", "Its runs, timed or not, include those on the perfect crystal, and the semilocal search for the defect's structures."]}}